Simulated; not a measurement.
{"formula": "CaTiO3", "space_group": "Pnma", "property": "Seebeck coefficient against doping and temperature", "of": {"carriers": "holes"}, "method": {"name": "Boltzmann equation at a constant relaxation time, on r²SCAN's bands with spin–orbit coupling", "program": "The DFT code and BoltzTraP2 26.3.1", "known_error": "In our only tests with gaps over 1 eV in r²SCAN, on three oxides and TiCoSb, whose gaps reach 2.2 eV, it fell short of all 14 measured coefficients, typically by a third."}, "notes": ["BoltzTraP2 interpolated the bands from 246 k-points that symmetry leaves distinct, and misses further points near the edges by about 2 meV.", "Each mass is that of one parabolic band with as many holes and the same conductivity or Seebeck coefficient.", "The values without an axis are for grains of all orientations side by side.", "While one sign of carrier conducts, the coefficient depends on how the relaxation time changes with energy, and not on its length. The second set of values has scattering in proportion to the density of states, which in doped crystals missed measurements by more, nearly always falling short, and sometimes had the wrong sign.", "Doping only moves the Fermi level in the static crystal's bands, which is crude at 10²¹ per cm³. Phonon drag and polarons are left out, and whether the crystal can be so doped or so heated isn't calculated.", "The remaining notes are on the crystal's structure and ground state.", "The gap in r²SCAN is typically 20 to 30% too narrow, by our tests."], "caution": "Some of these results are doubtful; see the notes after them.", "values": {"net_doping_per_cm3": [1e+18, 1e+19, 1e+20, 1e+21], "seebeck_coefficient_microvolt_per_K": {"300 K": [777, 579, 383, 201], "600 K": [868, 670, 472, 276], "900 K": [911, 713, 515, 318]}, "seebeck_coefficient_with_scattering_by_density_of_states_microvolt_per_K": {"300 K": [636, 439, 251, 114], "600 K": [792, 594, 397, 215], "900 K": [866, 668, 470, 278]}, "seebeck_coefficient_by_axis_microvolt_per_K": {"a": {"300 K": [769, 571, 376, 200], "600 K": [875, 677, 479, 285], "900 K": [922, 724, 526, 329]}, "b": {"300 K": [785, 587, 390, 205], "600 K": [864, 666, 468, 271], "900 K": [906, 708, 510, 312]}, "c": {"300 K": [778, 580, 384, 200], "600 K": [865, 666, 468, 273], "900 K": [905, 707, 509, 311]}}, "conductivity_over_relaxation_time_1e18_per_ohm_m_s": {"300 K": [0.0082, 0.082, 0.81, 7.6], "600 K": [0.0064, 0.064, 0.64, 6.2], "900 K": [0.0056, 0.056, 0.55, 5.4]}, "conductivity_over_relaxation_time_by_axis_1e18_per_ohm_m_s": {"a": {"300 K": [0.008, 0.08, 0.79, 7.1], "600 K": [0.0063, 0.063, 0.63, 6.1], "900 K": [0.0057, 0.057, 0.57, 5.6]}, "b": {"300 K": [0.0073, 0.073, 0.72, 6.9], "600 K": [0.0058, 0.058, 0.58, 5.6], "900 K": [0.0049, 0.049, 0.49, 4.8]}, "c": {"300 K": [0.0094, 0.094, 0.93, 8.7], "600 K": [0.0073, 0.073, 0.72, 7.0], "900 K": [0.0061, 0.061, 0.61, 6.0]}}, "fermi_level_below_the_valence_band_top_eV": {"300 K": [-0.15, -0.09, -0.03, 0.04], "600 K": [-0.39, -0.27, -0.15, -0.02], "900 K": [-0.64, -0.46, -0.28, -0.1]}, "conductivity_mass_in_electron_masses": {"300 K": [3.4, 3.4, 3.5, 3.7], "600 K": [4.4, 4.4, 4.4, 4.5], "900 K": [5.1, 5.1, 5.1, 5.2]}, "seebeck_mass_in_electron_masses": {"300 K": [9.0, 9.0, 9.1, 9.7], "600 K": [9.1, 9.1, 9.1, 9.1], "900 K": [8.5, 8.5, 8.5, 8.4]}, "highest_power_factor_over_relaxation_time_1e10_W_per_m_K2_s": {"300 K": 31, "600 K": 48, "900 K": 55}, "doping_at_that_power_factor_per_cm3": {"300 K": 1e+21, "600 K": 1e+21, "900 K": 1e+21}, "seebeck_coefficient_at_that_power_factor_microvolt_per_K": {"300 K": 201, "600 K": 276, "900 K": 318}, "gap_of_these_bands_eV": 2.81}, "structure": {"cell": {"a": 5.451, "b": 7.624, "c": 5.362}, "sites": [["Ca", "4c", 0.0419, 0.25, 0.4912], ["Ti", "4a", 0, 0, 0], ["O", "4c", 0.481, 0.25, 0.5768], ["O", "8d", 0.21, 0.5403, 0.7094]], "relaxed_in": "r²SCAN", "starting_structure": "a measured one from the Crystallography Open Database"}, "ground_state": {"method": "r²SCAN", "program": "dft", "energy_above_hull_meV_per_atom": 0, "magnetic_order": "none"}, "notes_on_the_results": {"notes": ["The bands have a gap of 2.81 eV, against a gap of 2.83 eV without spin–orbit coupling.", "Within 0.3 eV of their top, the valence bands have maxima at Γ (one valley), at Γ (one valley, 0.03 eV lower), at the zone-boundary point k = (0.5, 0, 0.5) (one valley, shared by 2 bands, 0.04 eV lower), at Γ (one valley, 0.05 eV lower) and further off at other points. Here k is in the reciprocal axes of the conventional cell. Valleys with a barrier of under 15 meV between them count as one.", "The highest power factor is sought among the dopings of 10¹⁷ to 10²¹ per cm³ that give the coefficient the carriers' own sign, and leave the Fermi level within 0.5 eV of the gap. At 300, 600 and 900 K it is still rising at one of those limits."]}, "run_times": {"this_property": ["r²SCAN+SOC single point with band energies, 3 runs (20 atoms, 36 k-points): from 2.1 min (bands at 56 k-points) to 6.2 min (bands at 173 k-points) on 16 vCPUs (AMD EPYC), summing to 10 min.", "BoltzTraP2, band interpolation and Boltzmann transport (20 atoms, 20 bands, 246 irreducible k-points): 7 s on 4 vCPUs (Intel Xeon).", "BoltzTraP2, band interpolation and search for valleys (20 atoms, 20 bands, 246 irreducible k-points): 4 s on 4 vCPUs (Intel Xeon).", "Together these used 2.8 vCPU-hours."]}}